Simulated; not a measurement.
{"material": "amorphous Nd₂O₃ on GaN", "family": "amorphous insulators on GaN and silicon carbide", "design": {"channel": "GaN", "host": "Nd", "guest": null, "share": 0.5, "nitrogen": 0}, "what": "one cell of amorphous Nd₂O₃", "formula": "Nd38O57", "method": "Quenched from the melt with the learned potential PET-MAD, which also gave the vibrations, and relaxed with its cell in r²SCAN (our DFT code). The gap with vibrations is from one snapshot, so its difference from the gap at rest is noisy. A gap is at Γ. It passes over one filled level for every 20 anions, and up to as many empty ones that are spread over fewer than ten atoms. The optical permittivity is from r²SCAN in VASP.", "check_against_measurements": {"summary": "Barriers for holes were compared with 18 photoemission values from three groups, mostly of simple oxides on GaN. A change of insulator within one group's values was 0.63 eV off, against 1.03 eV for predicting no change, but among the metal oxides alone it was hardly better than predicting no change. Barriers for electrons failed the same check (1.6 eV off, no better than no change), and oxynitrides, the interface's own dipole and the other properties are unchecked.", "properties": {"barrier for holes": {"bar": "missed, with an error in a change of 0.63 eV, where 0.5 was allowed and predicting no change gives 1.03", "least_change_taken_as_resolved": "0.65 eV"}}, "failed": {"barrier for electrons": "an error in a change of 1.63 eV, against a bar of 0.50 and 1.60 for predicting no change"}}, "known_limit": "Against 12 measured cases on GaN and SiC, ten of this method's conduction edges were within about 0.8 eV, as often high as low. MgO's was about 3 eV too low, and that of an oxide of Al and Ti 1.5 eV too high. So a change in the barrier for electrons between insulators was no better than predicting none. Where our DFT code holds a lanthanide's 4f shell in the core, it uses pslibrary's PAW files with an added f projector. That projector was set by agreement with VASP, so a repeat in VASP isn't wholly independent.", "caveats": ["The learned potential treated Nd as La. DFT has Nd with its 4f shell in the core, so the edges leave out any 4f levels.", "By our own rule, a cell is partly crystallised if its cations' strongest Bragg peak is over half a perfect crystal's. Glassy ones have 0.15 to 0.4 of it, and some lie between.", "The hybrid's gaps of these glasses can miss those of real films by about 2 eV either way. Silica's is 9.9 eV against a measured 8.9 (Afanas'ev and Stesmans, 2000), and MgO's barriers on GaN are 2.3 eV for holes and 0.1 for electrons, against a measured 1.2 and 2.8 (Supardan and colleagues, 2019)."], "quench_ps": 13.8, "partly_crystallised": true, "density_g_cm3": 6.51, "optical_permittivity_zz": 4.08, "gap_ev": {"r2scan": 3.497, "hse06": 4.454, "dielectric_dependent_pbe0": 5.145, "dielectric_dependent_pbe0_with_vibrations": 4.939}, "cations": {"Nd": {"anions_around": 6.184, "median_bond_angstrom": 2.397}}, "largest_force_left_ev_angstrom": 0.045, "structure_from_learned_potential": {"lattice_angstrom": [[12.031, 0.0, 0.0], [0.0, 12.031, 0.0], [0.0, 0.0, 12.031]], "sites_fractional": [["O", 0.464, 0.2079, 0.0827], ["O", 0.8909, 0.7039, 0.4774], ["Nd", 0.7884, 0.278, 0.7841], ["Nd", 0.7679, 0.6969, 0.9254], ["Nd", 0.7648, 0.0869, 0.4934], ["O", 0.3318, 0.8944, 0.0022], ["Nd", 0.5765, 0.1484, 0.9421], ["O", 0.1982, 0.7289, 0.1204], ["Nd", 0.0419, 0.3805, 0.2963], ["Nd", 0.9977, 0.1007, 0.2919], ["Nd", 0.4952, 0.8466, 0.3534], ["Nd", 0.216, 0.5557, 0.6344], ["O", 0.4628, 0.6643, 0.9281], ["O", 0.2889, 0.7992, 0.3587], ["Nd", 0.0202, 0.7706, 0.7588], ["Nd", 0.6118, 0.5918, 0.2105], ["Nd", 0.0046, 0.8232, 0.0715], ["O", 0.4571, 0.6386, 0.3073], ["O", 0.9257, 0.4021, 0.7166], ["O", 0.6761, 0.5455, 0.0208], ["O", 0.8705, 0.1585, 0.6521], ["Nd", 0.9955, 0.2887, 0.5712], ["Nd", 0.7919, 0.9745, 0.7845], ["O", 0.3006, 0.53, 0.4607], ["O", 0.812, 0.1242, 0.9054], ["Nd", 0.0212, 0.849, 0.4583], ["O", 0.9126, 0.6107, 0.8197], ["O", 0.6699, 0.959, 0.6296], ["Nd", 0.2517, 0.096, 0.4877], ["O", 0.1757, 0.1633, 0.9209], ["O", 0.8866, 0.2221, 0.396], ["Nd", 0.242, 0.9057, 0.2121], ["Nd", 0.4964, 0.4636, 0.9288], ["Nd", 0.4943, 0.5845, 0.4911], ["Nd", 0.3295, 0.3433, 0.405], ["O", 0.878, 0.969, 0.3813], ["Nd", 0.2986, 0.2804, 0.7898], ["O", 0.7056, 0.6818, 0.693], ["O", 0.6275, 0.1657, 0.7351], ["Nd", 0.8404, 0.5461, 0.6181], ["Nd", 0.9912, 0.155, 0.9911], ["Nd", 0.5178, 0.8777, 0.0422], ["Nd", 0.5281, 0.1314, 0.2553], ["O", 0.4051, 0.9791, 0.4897], ["O", 0.5079, 0.4022, 0.4519], ["O", 0.6344, 0.0291, 0.1035], ["O", 0.8925, 0.8434, 0.8969], ["O", 0.1399, 0.996, 0.3608], ["O", 0.4012, 0.8856, 0.7407], ["O", 0.6477, 0.9717, 0.3509], ["O", 0.927, 0.4398, 0.4742], ["O", 0.6323, 0.2071, 0.4389], ["O", 0.714, 0.4055, 0.6081], ["Nd", 0.305, 0.8251, 0.5729], ["Nd", 0.7338, 0.3767, 0.3888], ["O", 0.6404, 0.3861, 0.2175], ["O", 0.6421, 0.3265, 0.9262], ["Nd", 0.4938, 0.0386, 0.6584], ["O", 0.0131, 0.8, 0.2687], ["O", 0.2025, 0.983, 0.6407], ["O", 0.377, 0.6529, 0.6541], ["O", 0.4479, 0.4076, 0.7555], ["Nd", 0.5275, 0.7414, 0.7534], ["O", 0.413, 0.1147, 0.8306], ["O", 0.4235, 0.9569, 0.2127], ["O", 0.0711, 0.2289, 0.1555], ["O", 0.1539, 0.3811, 0.7088], ["O", 0.9483, 0.0058, 0.1236], ["O", 0.3697, 0.2169, 0.5959], ["O", 0.1293, 0.8473, 0.8996], ["O", 0.1548, 0.6159, 0.8167], ["O", 0.871, 0.4475, 0.227], ["O", 0.1387, 0.261, 0.4366], ["O", 0.0735, 0.5631, 0.3125], ["Nd", 0.256, 0.9927, 0.846], ["Nd", 0.7672, 0.3848, 0.074], ["O", 0.1316, 0.7304, 0.5907], ["O", 0.5352, 0.7727, 0.5337], ["O", 0.3188, 0.3877, 0.9599], ["Nd", 0.0363, 0.4618, 0.8571], ["O", 0.6935, 0.5841, 0.3837], ["Nd", 0.9006, 0.6342, 0.297], ["Nd", 0.2796, 0.2645, 0.1076], ["Nd", 0.2519, 0.6134, 0.2819], ["Nd", 0.5495, 0.3096, 0.6163], ["O", 0.248, 0.4095, 0.2385], ["O", 0.8989, 0.8772, 0.6406], ["O", 0.6418, 0.8558, 0.8831], ["O", 0.3484, 0.1855, 0.2961], ["Nd", 0.2692, 0.7115, 0.9458], ["O", 0.9219, 0.3345, 0.9516], ["O", 0.6122, 0.7907, 0.1861], ["Nd", 0.7338, 0.8011, 0.5401], ["Nd", 0.7633, 0.9212, 0.2086], ["O", 0.8421, 0.7298, 0.1121]]}, "structure_after_r2scan": {"lattice_angstrom": [[12.16, 0.034, -0.141], [0.034, 12.181, 0.084], [-0.141, 0.084, 11.011]], "sites_fractional": [["O", 0.4675, 0.2166, 0.1073], ["O", 0.9079, 0.6906, 0.5371], ["Nd", 0.798, 0.2635, 0.7928], ["Nd", 0.764, 0.6988, 0.9382], ["Nd", 0.7785, 0.063, 0.4945], ["O", 0.3148, 0.8969, 0.0018], ["Nd", 0.574, 0.1628, 0.956], ["O", 0.192, 0.7233, 0.105], ["Nd", 0.0654, 0.3901, 0.2796], ["Nd", 0.0093, 0.1088, 0.2877], ["Nd", 0.4849, 0.8183, 0.3521], ["Nd", 0.1754, 0.5749, 0.5988], ["O", 0.4557, 0.6788, 0.9322], ["O", 0.2896, 0.7889, 0.3636], ["Nd", 0.998, 0.7614, 0.7446], ["Nd", 0.6122, 0.5867, 0.2349], ["Nd", 0.0111, 0.8145, 0.0681], ["O", 0.4477, 0.6179, 0.3182], ["O", 0.9202, 0.3978, 0.7166], ["O", 0.6667, 0.5559, 0.0253], ["O", 0.8829, 0.1529, 0.6529], ["Nd", 0.9823, 0.2914, 0.5612], ["Nd", 0.7796, 0.9714, 0.798], ["O", 0.308, 0.5092, 0.4784], ["O", 0.8269, 0.1103, 0.9293], ["Nd", 0.0114, 0.8601, 0.452], ["O", 0.8967, 0.6008, 0.8278], ["O", 0.6391, 0.9185, 0.6599], ["Nd", 0.2534, 0.1139, 0.4723], ["O", 0.19, 0.1892, 0.9051], ["O", 0.8692, 0.2061, 0.3932], ["Nd", 0.2333, 0.903, 0.203], ["Nd", 0.5044, 0.4832, 0.917], ["Nd", 0.4712, 0.571, 0.5485], ["Nd", 0.3709, 0.3581, 0.3845], ["O", 0.8785, 0.9755, 0.3396], ["Nd", 0.2995, 0.3057, 0.7671], ["O", 0.6829, 0.6588, 0.705], ["O", 0.6451, 0.1421, 0.7414], ["Nd", 0.8186, 0.5366, 0.6291], ["Nd", 0.0128, 0.1531, 0.9785], ["Nd", 0.4993, 0.8707, 0.0366], ["Nd", 0.5043, 0.0993, 0.2781], ["O", 0.4107, 0.9912, 0.4672], ["O", 0.5389, 0.4097, 0.4534], ["O", 0.6142, 0.0234, 0.1084], ["O", 0.8916, 0.8395, 0.8945], ["O", 0.1364, 0.9908, 0.3698], ["O", 0.4028, 0.9039, 0.7573], ["O", 0.6589, 0.9164, 0.3842], ["O", 0.8991, 0.4365, 0.4499], ["O", 0.6187, 0.1737, 0.4529], ["O", 0.7175, 0.3736, 0.6184], ["Nd", 0.2981, 0.8418, 0.5746], ["Nd", 0.7279, 0.3408, 0.4055], ["O", 0.6782, 0.4029, 0.2226], ["O", 0.6467, 0.3351, 0.9163], ["Nd", 0.4974, 0.0381, 0.6504], ["O", 0.026, 0.7702, 0.2797], ["O", 0.2234, 0.0109, 0.6416], ["O", 0.339, 0.6704, 0.6752], ["O", 0.4637, 0.4386, 0.7224], ["Nd", 0.5304, 0.7653, 0.7569], ["O", 0.4208, 0.1446, 0.8186], ["O", 0.4151, 0.9454, 0.2126], ["O", 0.0808, 0.2366, 0.1473], ["O", 0.1437, 0.3975, 0.6953], ["O", 0.0517, 0.9951, 0.109], ["O", 0.3677, 0.2498, 0.567], ["O", 0.1281, 0.8557, 0.8613], ["O", 0.1265, 0.6202, 0.8066], ["O", 0.9317, 0.4877, 0.1718], ["O", 0.1086, 0.2399, 0.4182], ["O", 0.0983, 0.5542, 0.3843], ["Nd", 0.2556, 0.0098, 0.8441], ["Nd", 0.7845, 0.4122, 0.0633], ["O", 0.1281, 0.7668, 0.5854], ["O", 0.5137, 0.7561, 0.5446], ["O", 0.3426, 0.3932, 0.9468], ["Nd", 0.0313, 0.4621, 0.8583], ["O", 0.7206, 0.6275, 0.3977], ["Nd", 0.9139, 0.6183, 0.3256], ["Nd", 0.2844, 0.2678, 0.0944], ["Nd", 0.2491, 0.6177, 0.281], ["Nd", 0.5536, 0.2944, 0.6331], ["O", 0.2482, 0.4205, 0.221], ["O", 0.8683, 0.9043, 0.6127], ["O", 0.6502, 0.8519, 0.9052], ["O", 0.334, 0.188, 0.2959], ["Nd", 0.2622, 0.7224, 0.9068], ["O", 0.9243, 0.3223, 0.9522], ["O", 0.5947, 0.7761, 0.1838], ["Nd", 0.7237, 0.7843, 0.5369], ["Nd", 0.7434, 0.9027, 0.2018], ["O", 0.8374, 0.7454, 0.1304]]}, "run_times": ["r²SCAN and HSE06 on the channel's crystal in our DFT code (4 atoms): 11 s on 16 vCPUs (Intel Xeon).", "melt, quench and vibrations of the glass with PET-MAD, 6 runs (95 atoms): 1,860 to 2,078 s each on 4 vCPUs (AMD EPYC).", "r²SCAN relaxation of the glass in our DFT code, 6 runs (95 atoms): 143 to 691 s each on 16 vCPUs (AMD EPYC, Intel Xeon).", "levels of the glass in our DFT code, once with HSE06 and twice with dielectric-dependent PBE0, 6 runs (95 atoms): 255 to 420 s each on 16 vCPUs (AMD EPYC, Intel Xeon).", "melt and quench of the insulator on the channel with PET-MAD, 10 runs (277 atoms): 751 to 1,693 s each on 16 vCPUs (AMD EPYC, Intel Xeon).", "r²SCAN relaxation of the stack in our DFT code, 10 runs (367 atoms): 500 to 1,508 s each on 16 vCPUs (AMD EPYC, Intel Xeon)."]}